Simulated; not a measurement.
{"formula": "AcUN3", "space_group": "Pm-3m", "property": "lattice thermal conductivity", "of": {"temperature_K": 300}, "method": {"name": "harmonic phonons by finite displacements in r²SCAN", "program": "Our DFT code for the forces and phonopy 4.13 for the interpolation, with our own scripts for the force constants and sums", "known_error": "In our tests of r²SCAN, 11 of 136 crystals with a measured structure had an imaginary mode, and in 7 crystals whose lowest mode was at 20i to 73i cm⁻¹, VASP's lay within 9 cm⁻¹ of it."}, "notes": ["The vibrations are calculated without spin–orbit coupling, which can shift them with such heavy atoms.", "The remaining notes are on the crystal's structure and ground state.", "In our tests against measurement, r²SCAN bound U₂N₃ too strongly, by 0.12 to 0.15 eV per atom, though it had UN's formation energy right.", "The gap in r²SCAN is typically 20 to 30% too narrow, by our tests.", "With spin–orbit coupling a gap in r²SCAN is usually too narrow, so it needn't be nearer the real one than the gap without."], "caution": "Some of these results are doubtful; see the notes after them.", "structure": {"cell": {"a": 4.309}, "sites": [["Ac", "1a", 0, 0, 0], ["U", "1b", 0.5, 0.5, 0.5], ["N", "3c", 0, 0.5, 0.5]], "relaxed_in": "r²SCAN", "starting_structure": "a calculated one from the Open Quantum Materials Database"}, "values": {"conductivity_W_per_m_K": null}, "ground_state": {"method": "r²SCAN", "program": "our DFT code", "energy_above_hull_meV_per_atom": 52, "magnetic_order": "none"}, "notes_on_the_results": {"notes": ["No conductivity was calculated, since the Boltzmann equation needs every phonon to be real.", "There are imaginary modes at 9 of the 10 wavevectors that were calculated. The lowest calculated mode is 209i cm⁻¹ at R. It has 100% of its kinetic energy on N. N moves furthest. So the crystal would distort at 0 K, unless zero-point motion prevents it. Heat can make such a structure stable, which harmonic phonons can't show.", "The remaining notes are on the crystal's structure and ground state.", "The crystal lies 52 meV per atom above another structure of this formula, one built by analogy with a form of LaUN₃, in space group Pnma."]}, "run_times": {"this_property": ["Our DFT code, r²SCAN single point, 5 runs (5 atoms, 8×8×8 k-mesh): 11 to 90 s each on 4 vCPUs (Intel Xeon), summing to 5.9 min.", "Our DFT code, r²SCAN single point, 20 runs: from 29 s (10 atoms, 256 k-points) to 2.5 min (20 atoms, 128 k-points) on 16 vCPUs, summing to 25 min.", "Our DFT code, r²SCAN DFPT permittivity and Born charges with their ground state (5 atoms, 7×7×7 k-mesh, 8×8×8 k-mesh for the field's response in a reduced basis, 12×12×12 k-mesh for the sum of the electric susceptibility): 71 s on 4 vCPUs (Intel Xeon).", "phonopy, phonon spectrum and thermal properties from given force constants (5 atoms): 2 s on 4 vCPUs (AMD EPYC).", "phonopy, phonon density of states from given force constants (5 atoms): 2 s on 4 vCPUs (AMD EPYC).", "Together these used 7.1 vCPU-hours."]}}